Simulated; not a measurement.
{"material": "HfPt3", "space_group": "P6_3/mmc (194)", "method": "Plane-wave PAW DFT in our DFT code, on a perfect, fully ordered crystal, which may really be disordered, or stable only at another pressure or temperature. The main method, r²SCAN, relaxed it at 0 K within its space group, and searched its primitive cell for a lower electronic or magnetic state. Its Fermi surface is in r²SCAN, PBEsol, LAK (the meta-GGA of Lebeda, Aschebrock and Kümmel), HSE06 and r²SCAN with spin–orbit coupling, all from that structure and any moments, with no further search. Spin–orbit coupling is left out unless it's named. The interpolated bands were cut into sheets at a row of energies, for a thermal mean at 295 K, and Chambers's formula was summed over the electrons' semiclassical orbits on them, without magnetic breakdown. Except in any section on phonons, the scattering isn't calculated. Every state is assumed to have either the same mean free path λ or the same relaxation time, whose size then cancels from the weak-field Hall coefficient.", "definitions": "The Hall tensor R is that of E = (R B) × J, and is negative for electrons. Its mean is a third of its trace. The Hall density is 1/|eR|, from that mean, and counts the carriers only for a single round pocket. ρλ is the resistivity times an equal path, and its mean is that of the mean conductivity. The Hall mobility is the size of the mean R over the mean resistivity, so in an anisotropic metal it mixes directions. It's left out where the anisotropy is extreme, or puts it above the mobility for every choice of axes. The ballistic conductance is per area of the named plane. x lies along a, y in the plane of a and b, and z at right angles to both.", "tests": "Our tests, as shares of a Hall tensor's largest component (or of 0.5e-10 m³/C, if that is more), for assumed scattering: in the main method, finer meshes and sheets moved about 4,000 metals' tensors at 0 K by a median 0.3%, about one in 100 by over 10%, and the worst by 56%. Our own sum over the triangles stands in for the orbits where the usual sheets failed, where ρλ differs over tenfold between directions, or where the tensors at 0 and 295 K lie very far apart. In PBEsol, VASP with BoltzTraP2 repeated 131 cells of up to 8 atoms within a median 2.5% for equal paths and 5% for equal times, though a tenth were over about 20% off, and the worst 73%. The finer settings moved the mean transverse magnetoresistance at 100 T nm by a median 0.3% of itself and up to 20%, where it's over 0.001%. HSE06's k-mesh is twice as coarse as the others', and neither it nor the phonons' meshes were tested.", "lab_check": "Our Hall coefficients missed their lab check, which was fixed beforehand for equal paths. In 15 nonmagnetic compounds at room temperature, two of them silicides and none an aluminide, the main method's differed from the measured ones by a median 59%, with one sign wrong, and 5 of 14 elements' signs were wrong too. For equal times the compounds' differed by 57%, with no sign wrong. With the phonons' own scattering they differed by 39%, with no sign wrong, in the 14 that gave a value. Most of the measurements are of films or were read off figures, and three doubtful ones were left out. Other studies of three of our worst misses, which we looked for only afterwards, differ from those used by up to tenfold and lie nearer to ours, so these figures may overstate our errors up to twofold.", "series": ["The Hf–Pt system: Hall coefficients", "Crystals in P6_3/mmc with 6+6 Pt and 2+2 X in the primitive cell: Hall coefficients"], "doubts": ["Some of these results are doubtful; see the notes after them."], "with_the_phonons'_scattering": "Its phonons weren't calculated, so its stability is unchecked too.", "Hall_coefficient_at_295_K_for_assumed_scattering_1e-10_m3_C": {"r²SCAN": {"equal_mean_free_paths": {"field along a": -13.9, "field along c": 49.0, "mean": 7.05}, "equal_relaxation_times": {"field along a": 23.4, "field along c": 89.5, "mean": 45.4}}, "PBEsol": {"equal_mean_free_paths": {"field along a": -14.5, "field along c": 52.3, "mean": 7.8}, "equal_relaxation_times": {"field along a": 31.5, "field along c": 103.0, "mean": 55.5}}, "LAK": {"equal_mean_free_paths": {"field along a": -14.5, "field along c": 51.4, "mean": 7.47}, "equal_relaxation_times": {"field along a": 19.9, "field along c": 87.6, "mean": 42.5}}, "HSE06": {"equal_mean_free_paths": {"field along a": -15.1, "field along c": 53.2, "mean": 7.67}, "equal_relaxation_times": {"field along a": 21.7, "field along c": 94.3, "mean": 45.9}}, "r²SCAN with spin–orbit coupling": {"equal_mean_free_paths": {"field along a": -16.5, "field along c": 69.0, "mean": 12.0}, "equal_relaxation_times": {"field along a": 37.2, "field along c": 132.0, "mean": 68.9}}}, "its_mean_for_equal_paths": {"sign": "All 5 methods with a value have it positive, though they share that assumption.", "range_across_methods_1e-10_m3_C": 4.95, "as_percent_of_their_mean_size": 59.0}, "from_that_mean": {"r²SCAN": {"sign": "as of holes", "Hall_density_1e22_per_cm3": 0.885, "Hall_density_per_atom": 0.142, "Hall_mobility_for_each_nm_of_path_cm2_V_s": 0.992}, "PBEsol": {"sign": "as of holes", "Hall_density_1e22_per_cm3": 0.8, "Hall_density_per_atom": 0.129, "Hall_mobility_for_each_nm_of_path_cm2_V_s": 1.02}, "LAK": {"sign": "as of holes", "Hall_density_1e22_per_cm3": 0.835, "Hall_density_per_atom": 0.134, "Hall_mobility_for_each_nm_of_path_cm2_V_s": 1.06}, "HSE06": {"sign": "as of holes", "Hall_density_1e22_per_cm3": 0.813, "Hall_density_per_atom": 0.131, "Hall_mobility_for_each_nm_of_path_cm2_V_s": 1.04}, "r²SCAN with spin–orbit coupling": {"sign": "as of holes", "Hall_density_1e22_per_cm3": 0.519, "Hall_density_per_atom": 0.0835, "Hall_mobility_for_each_nm_of_path_cm2_V_s": 1.41}}, "by_band_in_r²SCAN_for_equal_paths": {"about": "The bands near the Fermi level, upwards in energy, but for those with next to no part. Two that a screw axis sticks together on a face of the zone count as one.", "bands": [{"percent_of_the_conductivity": 0.0, "part_of_the_mean_Hall_coefficient_1e-10_m3_C": 0.022}, {"percent_of_the_conductivity": 48.9, "part_of_the_mean_Hall_coefficient_1e-10_m3_C": 34.6}, {"percent_of_the_conductivity": 51.1, "part_of_the_mean_Hall_coefficient_1e-10_m3_C": -27.6}]}, "magnetoresistance": {"about": "The rise of the resistivity in a field, in % and to no finer than 0.001, for equal paths. It depends only on the field times the path. A mean is over fields and currents along x, y and z. These values have no lab check.", "transverse_mean": {"r²SCAN": {"100 T nm": 1.5, "1000 T nm": 70.0}, "PBEsol": {"100 T nm": 1.6, "1000 T nm": 74.0}, "LAK": {"100 T nm": 1.5, "1000 T nm": 69.0}, "HSE06": {"100 T nm": 1.4, "1000 T nm": 71.0}, "r²SCAN with spin–orbit coupling": {"100 T nm": 1.7, "1000 T nm": 82.0}}, "longitudinal_mean": {"r²SCAN": {"100 T nm": 0.27, "1000 T nm": 5.3}, "PBEsol": {"100 T nm": 0.3, "1000 T nm": 5.4}, "LAK": {"100 T nm": 0.26, "1000 T nm": 5.3}, "HSE06": {"100 T nm": 0.24, "1000 T nm": 4.9}, "r²SCAN with spin–orbit coupling": {"100 T nm": 0.26, "1000 T nm": 5.1}}, "in_r²SCAN_at_100_T_nm": {"field along x": {"current along x": 0.37, "current along y": 1.6, "current along z": 1.5}, "field along y": {"current along x": 1.6, "current along y": 0.38, "current along z": 1.5}, "field along z": {"current along x": 1.4, "current along y": 1.4, "current along z": 0.058}}}, "Fermi_surface": {"r²SCAN": {"rho_lambda_1e-16_ohm_m2": {"along a": 94.6, "along c": 47.5, "mean": 71.1}, "mean_speed_1e5_m_s": 6.09, "ballistic_conductance_1e15_S_m2": {"(0001)": 0.137, "(10-10)": 0.0871, "(11-20)": 0.0874, "(10-11)": 0.101}}, "PBEsol": {"rho_lambda_1e-16_ohm_m2": {"along a": 104.0, "along c": 49.5, "mean": 76.2}, "mean_speed_1e5_m_s": 5.67, "ballistic_conductance_1e15_S_m2": {"(0001)": 0.13, "(10-10)": 0.0798, "(11-20)": 0.0801, "(10-11)": 0.0939}}, "LAK": {"rho_lambda_1e-16_ohm_m2": {"along a": 92.3, "along c": 47.5, "mean": 70.2}, "mean_speed_1e5_m_s": 6.24, "ballistic_conductance_1e15_S_m2": {"(0001)": 0.137, "(10-10)": 0.0888, "(11-20)": 0.0893, "(10-11)": 0.103}}, "HSE06": {"rho_lambda_1e-16_ohm_m2": {"along a": 96.9, "along c": 49.7, "mean": 73.6}, "mean_speed_1e5_m_s": 6.62, "ballistic_conductance_1e15_S_m2": {"(0001)": 0.131, "(10-10)": 0.0848, "(11-20)": 0.0857, "(10-11)": 0.0977}}, "r²SCAN with spin–orbit coupling": {"rho_lambda_1e-16_ohm_m2": {"along a": 119.0, "along c": 54.9, "mean": 85.5}, "mean_speed_1e5_m_s": 5.23, "ballistic_conductance_1e15_S_m2": {"(0001)": 0.116, "(10-10)": 0.0703, "(11-20)": 0.0714, "(10-11)": 0.0833}}}, "at_0_K": {"Hall_coefficient_1e-10_m3_C": {"r²SCAN": {"equal_mean_free_paths": {"field along a": -14.2, "field along c": 48.6, "mean": 6.7}, "equal_relaxation_times": {"field along a": 23.5, "field along c": 90.6, "mean": 45.9}}, "PBEsol": {"equal_mean_free_paths": {"field along a": -15.1, "field along c": 52.0, "mean": 7.25}, "equal_relaxation_times": {"field along a": 31.6, "field along c": 105.0, "mean": 56.1}}, "LAK": {"equal_mean_free_paths": {"field along a": -14.6, "field along c": 50.7, "mean": 7.14}, "equal_relaxation_times": {"field along a": 20.2, "field along c": 88.8, "mean": 43.0}}, "HSE06": {"equal_mean_free_paths": {"field along a": -15.2, "field along c": 52.6, "mean": 7.37}, "equal_relaxation_times": {"field along a": 21.9, "field along c": 95.2, "mean": 46.3}}, "r²SCAN with spin–orbit coupling": {"equal_mean_free_paths": {"field along a": -18.3, "field along c": 67.3, "mean": 10.2}, "equal_relaxation_times": {"field along a": 37.7, "field along c": 135.0, "mean": 70.1}}}, "largest_change_of_a_component_with_finer_meshes_and_sheets_in_r²SCAN": {"equal_mean_free_paths": {"1e-10_m3_C": 0.018, "percent_of_the_largest_component": 0.0}, "equal_relaxation_times": {"1e-10_m3_C": 0.081, "percent_of_the_largest_component": 0.1}}}, "copper_calculated_likewise": {"Hall_coefficient_at_295_K_1e-10_m3_C": {"with_the_phonons'_scattering": {"r²SCAN": -0.399, "PBEsol": -0.389, "RPBE": -0.477}, "equal_mean_free_paths": {"r²SCAN": -0.357, "PBEsol": -0.358, "LAK": -0.35, "HSE06": -0.375}, "equal_relaxation_times": {"r²SCAN": -0.452, "PBEsol": -0.453, "LAK": -0.444, "HSE06": -0.472}}, "transverse_magnetoresistance_at_100_T_nm_percent": {"r²SCAN": 0.027, "PBEsol": 0.027, "LAK": 0.027, "HSE06": 0.028}}, "structure_in_r²SCAN": {"conventional_cell": {"lengths_A": [5.6663, 5.6663, 9.2599], "angles_deg": [90.0, 90.0, 120.0]}, "primitive_vectors_A": [[5.6663, 0.0, 0.0], [-2.8331, 4.9071, 0.0], [0.0, 0.0, 9.2599]], "fractional_sites": [["Hf", 0.0, 0.0, 0.0], ["Hf", 0.0, 0.0, 0.5], ["Hf", 0.3333, 0.6667, 0.25], ["Hf", 0.6667, 0.3333, 0.75], ["Pt", 0.5, 0.0, 0.0], ["Pt", 0.0, 0.5, 0.0], ["Pt", 0.5, 0.5, 0.0], ["Pt", 0.5, 0.0, 0.5], ["Pt", 0.0, 0.5, 0.5], ["Pt", 0.5, 0.5, 0.5], ["Pt", 0.8304, 0.6609, 0.25], ["Pt", 0.3391, 0.1696, 0.25], ["Pt", 0.8304, 0.1696, 0.25], ["Pt", 0.1696, 0.3391, 0.75], ["Pt", 0.6609, 0.8304, 0.75], ["Pt", 0.1696, 0.8304, 0.75]]}, "notes_on_the_results": {"doubts": ["For a field along at least one axis, the Hall coefficient's sign depends on the scattering.", "In r²SCAN its bands' parts of the mean Hall coefficient for equal paths nearly cancel, so unequal scattering could change even its sign."]}, "run_times": ["r²SCAN relaxation of the crystal, with a search for lower electronic states, in our DFT code (16 atoms): 397 s on 32 vCPUs (Intel Xeon).", "r²SCAN Fermi sheets at 295 K, with their orbits in a magnetic field, in our DFT code (16 atoms): 474 s on 16 vCPUs (Intel Xeon).", "r²SCAN Fermi sheets at 0 K, with their orbits in a magnetic field, in our DFT code, 2 runs (16 atoms): 142 to 154 s each on 16 vCPUs (Intel Xeon).", "PBEsol Fermi sheets at 295 K, with their orbits in a magnetic field, in our DFT code (16 atoms): 350 s on 16 vCPUs (Intel Xeon).", "PBEsol Fermi sheets at 0 K, with their orbits in a magnetic field, in our DFT code (16 atoms): 48 s on 16 vCPUs (AMD EPYC 9755).", "LAK Fermi sheets at 295 K, with their orbits in a magnetic field, in our DFT code (16 atoms): 357 s on 16 vCPUs (AMD EPYC 9755).", "LAK Fermi sheets at 0 K, with their orbits in a magnetic field, in our DFT code (16 atoms): 49 s on 16 vCPUs (AMD EPYC).", "HSE06 Fermi sheets at 295 K, with their orbits in a magnetic field, in our DFT code (16 atoms): 286 s on 16 vCPUs (Intel Xeon).", "HSE06 Fermi sheets at 0 K, with their orbits in a magnetic field, in our DFT code (16 atoms): 230 s on 16 vCPUs (AMD EPYC 9755).", "r²SCAN with spin–orbit coupling Fermi sheets at 295 K, with their orbits in a magnetic field, in our DFT code (16 atoms): 208 s on 16 vCPUs (AMD EPYC).", "r²SCAN with spin–orbit coupling Fermi sheets at 0 K, with their orbits in a magnetic field, in our DFT code (16 atoms): 162 s on 16 vCPUs (AMD EPYC)."]}